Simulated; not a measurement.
{"formula": "BeH2", "space_group": "Ibam", "property": "relaxed structure and ground state", "method": {"name": "PBE+D3", "program": "dft", "in_general": "The crystal is relaxed with density functional theory in a plane-wave PAW code, using PBE+D3, with spin. That is PBE, a GGA functional, with the D3(BJ) correction for dispersion forces. DFT starts from a learned potential's guess (PET-MAD or PET-OMat) where that lies near the starting structure, and from the starting structure too where the guess goes far. A few collinear magnetic orders are tried wherever a moment survives, and the relaxation keeps the starting symmetry unless such an order lowers it. All this is at 0 K, for perfectly ordered crystals, without zero-point energy, spin–orbit coupling or a Hubbard U."}, "values": {"volume_Å3_per_atom": 7.17, "density_g_per_cm3": 0.85, "formation_energy_eV_per_atom": -0.03, "band_gap_eV": 5.18, "least_direct_gap_eV": 5.22, "magnetic_order": "none"}, "structure": {"cell": {"a": 3.956, "b": 8.725, "c": 7.484}, "sites": [["Be", "4a", 0, 0, 0.25], ["Be", "8j", 0.1217, 0.1681, 0], ["H", "8j", 0.2379, 0.8185, 0], ["H", "16k", 0.2403, 0.0896, 0.1541]], "relaxed_in": "PBE+D3", "starting_structure": "a measured one from the Crystallography Open Database", "before_relaxation": {"space_group": "Ibam", "cell": {"a": 4.16, "b": 9.082, "c": 7.707}, "sites": [["Be", "4a", 0, 0, 0.25], ["Be", "8j", 0.1253, 0.1699, 0], ["H", "8j", 0.2177, 0.8055, 0], ["H", "16k", 0.1949, 0.0895, 0.1515]]}}, "measured": ["Measured at an unlisted temperature: a = 4.160 Å, b = 9.082 Å and c = 7.707 Å (Smith et al., Solid State Communications 67, 491, 1988; COD 1540992). The relaxed volume is 11.3% smaller. In the measured cell, the relaxed fractional coordinates put every atom but H within 0.03 Å of its measured place, and every H within 0.19 Å. A measured place of H is often rough, above all where it was found with X-rays, which hardly see H and put it too near the atom that it is bonded to."], "notes_on_the_results": {"notes": ["Relaxed BeH₂: space group Ibam, 18 atoms in the primitive cell, 7.17 Å³ per atom, 0.85 g/cm³", "Neighbours: Be1 has 4 H at 1.42 Å [BeH₄ tetrahedron, angles 96 to 119°]. Be2 has 4 H (2 at 1.42 and 2 at 1.43 Å) [BeH₄ tetrahedron]. H1 has 2 Be at 1.43 Å (118° apart). H2 has 2 Be at 1.42 Å (117° apart). The shortest Be–Be distance is 2.43 Å.", "Formation energy: −0.030 eV per atom, from hcp Be (space group P6_3/mmc) and H₂ molecules.", "Magnetism: no moments survive from a start with parallel spins.", "Band gap (PBE+D3): 5.18 eV, indirect, from a point near k = (0, 0.57, 0.03) to the zone-boundary point k = (0, 1, 0). The least direct gap is 5.22 eV, at the zone-boundary point k = (0, 1, 0). Here k is in the reciprocal axes of the conventional cell."]}, "run_times": {"this_calculation": ["PBE+D3 single point, 2 runs (18 atoms): 7 s (81 k-points, spin-polarised) and 8 s (375 k-points) on 4 vCPUs (Intel Xeon).", "PBE+D3 relaxation (18 atoms, 81 k-points, 7 steps): 7 s on 4 vCPUs (Intel Xeon).", "PBE+D3 single point with band energies, 5 runs (18 atoms, 81 k-points): from 3 s (bands at 20 k-points) to 9 s (bands at 103 k-points) on 4 vCPUs, summing to 22 s.", "s-dftd3, D3 dispersion energies at several volumes (18 atoms): 1 s on 4 vCPUs (AMD EPYC).", "Together these used 3.0 vCPU-minutes."]}}